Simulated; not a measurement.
{"formula": "ScCo4Cu", "space_group": "F-43m", "property": "orbital make-up of the electronic states", "method": {"name": "r²SCAN, with Löwdin's projections of the states", "program": "our DFT code", "known_error": "In our tests on 61 crystals, our DFT code and VASP agreed within 0.05 eV on a centre and 1 point on a share nine times in ten, but another choice of orbitals often changes a share by 10 to 60% of itself, and typically moves a centre by 0.1 eV, or by 0.3 for an early metal's d and 0.7 for a metal's p."}, "notes": ["Our DFT code projects the states on free atoms' orbitals, made orthogonal by Löwdin's method, and our own script averages over energy, so counts and shares are approximate.", "A shell's centre is the mean energy of the middle 80% of its filled states, over all its element's atoms, and its marks are the means around their 10% and 90% points. Its count includes its share of the bonds, so a formally empty shell has one too.", "Energies are from the Fermi level, and states are counted down to −12 eV, or −17 for Sc 3d. A shell may have gaps between its marks, so its centre is a mean and needn't be a level. Weight in a distant band can pull a mark far out, and the centre too.", "Densities of states are of both spins, and are converged to about 5%, except beside narrow peaks and in dips. Those at the Fermi level are averaged over about 0.1 eV, so beside a steep edge they take in its tail.", "The rest of the states lies in shells that aren't named, such as most elements' outer s, or in no orbital, as between the atoms. Most metals' empty p shells aren't projected on, so their neighbours' counts and shares take in part of that weight.", "The d shell of Sc is wide enough to take in part of the neighbours' states, so its weight in the filled states and at the Fermi level can be too high.", "The remaining notes are on the crystal's structure and ground state.", "r²SCAN puts the magnetic metals Cr, Fe and Co too low in energy beside many of their compounds, so one that has been made can seem unstable, most of all where that element is among its competing phases.", "r²SCAN can give a metal moments that are too large, or that the real one lacks, and can choose the wrong order."], "values": {"filled_shells": {"Sc 3d": {"electrons_per_atom": 2.1, "centre_eV": -2.39, "lower_mark_eV": -5.0, "upper_mark_eV": -0.5}, "Co 3d": {"electrons_per_atom": 7.8, "centre_eV": -2.84, "lower_mark_eV": -4.7, "upper_mark_eV": -1.0}, "Cu 3d": {"electrons_per_atom": 9.7, "centre_eV": -2.82, "lower_mark_eV": -3.9, "upper_mark_eV": -1.7}}, "states_at_the_fermi_level_per_eV_per_atom": 0.74, "mean_states_per_eV_per_atom_in_ranges_from_the_fermi_level": {"−1.5 to 0 eV": 0.83, "−0.3 to 0 eV": 0.64, "0 to 0.3 eV": 1.05, "0 to 1.5 eV": 0.93}, "shares_at_the_fermi_level_percent": {"Co 3d": 76, "Sc 3d": 8, "Cu 3d": 3, "the rest": 13}, "states_at_the_fermi_level_per_eV_per_atom_of_its_element": {"Sc 3d": 0.37, "Co 3d": 0.83, "Cu 3d": 0.14}}, "structure": {"cell": {"a": 6.726}, "sites": [["Sc", "4a", 0, 0, 0], ["Co", "16e", 0.625, 0.625, 0.625], ["Cu", "4c", 0.25, 0.25, 0.25]], "relaxed_in": "r²SCAN", "starting_structure": "a calculated one from the Alexandria database"}, "ground_state": {"method": "r²SCAN", "program": "our DFT code", "energy_above_hull_meV_per_atom": 71, "magnetic_order": "ferromagnetic"}, "notes_on_the_results": {"notes": ["Within 1.5 eV of the Fermi level the density of states, per eV and atom and averaged over about 0.1 eV, is highest (1.36) at +0.70 eV. It stays above half of that from −0.03 to +1.18 eV. Within 1.5 eV of the Fermi level it is lowest (0.41) at +1.30 eV."]}, "run_times": {"this_property": ["Our DFT code, r²SCAN single point with density of states (6 atoms, 9×9×9 k-mesh, 17×17×17 k-mesh for the density of states, spin-polarised): 2.1 min on 4 vCPUs (Intel Xeon)."]}}